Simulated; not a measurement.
{"formula": "PaNI", "space_group": "R-3m", "property": "relaxed structure and formation energy", "method": {"name": "r²SCAN+rVV10", "program": "dft", "known_error": "On compounds of Pa to Cm in our tests, with or without rVV10, it missed over 50 measured formation enthalpies by 0.07 to 0.08 eV per atom and 147 volumes by 2.2% on average. Its competing phases and elements may have used any of our builds. Put on one zero, their energies agreed within 0.13 meV per atom in nine of ten, but about one magnetic run in fifty ended in another state."}, "notes": ["The values with spin–orbit coupling rest on a further run, with no atom moved and the spins started along c. All the others leave it out. With Pa to Cm we haven't tested the coupling's effect on the formation energy against measurement, and it can differ much between functionals and between programs.", "The hull is built from a list of measured and predicted phases of these elements, in the same method. Most of those were relaxed by a learned potential and then loosely by DFT, which in a few left the potential's cell as it was.", "In our tests the cohesive energies of Th to Cm missed by up to 1 eV per atom.", "The formation energy is relative to tetragonal Pa, N₂ molecules and solid I₂.", "Few compounds of Pa have been made, so a missing competing phase is likelier than usual.", "A partly filled 5f shell has several states in r²SCAN, and a calculation can end in one that is up to 0.1 eV per atom above the lowest, with another gap and another ranking of the magnetic orders.", "The moments on protactinium are the spins alone, without the orbital moment, which opposes the spin and is usually as large or larger. The real moments on protactinium, and their order, may be quite different, or they may vanish.", "Protactinium has no stable isotope, so this crystal is radioactive.", "r²SCAN+rVV10 can choose the wrong magnetic order, or give one to a crystal that really has none."], "values": {"formation_energy_eV_per_atom": -1.762, "energy_above_hull_meV_per_atom": 0, "cohesive_energy_eV_per_atom": 6.13, "band_gap_eV": 0.62, "gap_is_direct": false, "least_direct_gap_eV": 0.71, "density_g_per_cm3": 8.46, "volume_Å3_per_atom": 24.34, "magnetic_order": "antiferromagnetic", "kind_of_order_is_decided_in_this_method": true, "net_moment_μB_per_formula_unit": 0.0, "formation_energy_with_spin_orbit_eV_per_atom": -1.771, "band_gap_with_spin_orbit_eV": 0.54, "dimensions_of_bonding": 2, "is_polar": false, "nearest_neighbours_Å": {"Pa–N": 2.24, "Pa–I": 3.25}, "neighbours": {"Pa": "4 N (1 at 2.24 and 3 at 2.33 Å) and 3 I at 3.25 Å", "N": "4 Pa (1 at 2.24 and 3 at 2.33 Å)", "I": "3 Pa at 3.25 Å"}, "shortest_distances_of_other_pairs_Å": {"Pa–Pa": 3.57}, "lowest_mixture_of_other_formulas": [{"formula": "PaI4", "space_group": "P2_1/c", "share_of_atoms": 0.417, "formation_energy_eV_per_atom": -1.122, "structure_is_by_analogy": true}, {"formula": "Pa16N25", "space_group": "R3", "share_of_atoms": 0.38, "formation_energy_eV_per_atom": -2.004, "structure_is_by_analogy": true}, {"formula": "PaN", "space_group": "Fm-3m", "share_of_atoms": 0.204, "formation_energy_eV_per_atom": -1.849, "structure_is_from": "the Materials Project"}], "energy_above_that_mixture_meV_per_atom": -158}, "structure": {"cell": {"a": 3.933, "c": 32.707}, "sites": [["Pa", "6c", 0, 0, 0.2088], ["N", "6c", 0, 0, 0.1403], ["I", "6c", 0, 0, 0.3867]], "relaxed_in": "r²SCAN+rVV10", "before_relaxation": {"source": "a calculated one, made by putting other elements into a structure from the Materials Project or the Crystallography Open Database and relaxing it with the learned potential PET-OMat", "space_group": "R-3m", "cell": {"a": 3.954, "c": 34.834}, "sites": [["Pa", "6c", 0, 0, 0.2059], ["N", "6c", 0, 0, 0.1418], ["I", "6c", 0, 0, 0.3944]]}}, "notes_on_the_results": {"notes": ["DFT reaches this structure both by itself and after a learned potential has taken the relaxation's first steps. No distortion of lower symmetry was looked for, except any that an order of spins or orbitals brings, so the crystal may be unstable against one.", "Through its 4 N and 3 I, Pa shares edges with 9 Pa.", "The strongest bonds, judged by their lengths, form layers, and the shortest contact between those is I–I at 4.16 Å.", "Another structure of this formula, one built by analogy with a form of UNI, in space group P4/nmm, lies 21 meV per atom above the crystal.", "The relaxed crystal is itself among the listed phases, one from our own calculations.", "The band gap is indirect, from a point near k = (0.23, 0.23, 1.5) to the zone-boundary point k = (0, 0.5, 1). The least direct gap lies at a point near k = (0.43, 0, 0). r²SCAN puts the filled 5f levels of protactinium too high and the empty ones too low, so the real gap may be much wider than r²SCAN's, as it was by 1.5 to 2 eV in our tests of three dioxides. Here k is in the reciprocal axes of the conventional cell.", "Spin–orbit coupling changes the gap by at most a third, and on average narrows the direct gaps by under a third of the least one, so the bands are taken not to be inverted by it."]}, "run_times": {"relaxation_and_ground_state": ["r²SCAN+rVV10 single point, 17 runs: from 6 s (6 atoms, 100 k-points, light settings) to 37 s (12 atoms, 50 k-points, spin-polarised, light settings) on 4 vCPUs (Intel Xeon), summing to 3.9 min.", "r²SCAN+rVV10 single point, 2 runs (12 atoms, 64 k-points, spin-polarised, light settings): 9 to 14 s each on 16 vCPUs (Intel Xeon).", "r²SCAN+rVV10 relaxation, 4 runs (6 atoms): from 8 s (100 k-points, 2 steps) to 20 s (128 k-points, 8 steps) on 4 vCPUs (Intel Xeon), summing to 59 s.", "r²SCAN+rVV10 relaxation, 5 runs (6 atoms): from 7 s (338 k-points, 2 steps) to 24 s (338 k-points, spin-polarised, 7 steps) on 16 vCPUs, summing to 78 s.", "r²SCAN+rVV10 single point with band energies (6 atoms, 338 k-points, bands at 90 k-points, spin-polarised): 21 s on 16 vCPUs (Intel Xeon).", "r²SCAN+rVV10 single point with band energies, 3 runs (6 atoms, spin-polarised): from 11 s (100 k-points, bands at 11 k-points) to 41 s (338 k-points, bands at 8 k-points) on 4 vCPUs (Intel Xeon), summing to 91 s.", "r²SCAN+rVV10+SOC single point with band energies, 2 runs (6 atoms, 100 k-points): 12 s (bands at 11 k-points) and 20 s (with a search for the band edges over many further k-points) on 16 vCPUs (Intel Xeon).", "Together these used 67 vCPU-minutes."]}}